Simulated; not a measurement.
{"formula": "Ag2V4O11", "space_group": "C2/m", "property": "elastic stiffness", "method": {"name": "r²SCAN, from the stresses under strains of about 1% with the atoms relaxed, at 0 K", "program": "dft", "known_error": "In our tests of r²SCAN on semiconductors and insulators without moments, the bulk modulus was typically 6% from the measured one (167 crystals), and the shear modulus 4%, mostly too high (57)."}, "notes": ["The constants are the independent ones, in Voigt's notation, with x along a and y in the plane of a and b.", "The first three moduli are a polycrystal's, as Hill's means of Reuss's and Voigt's bounds, and they give the sound speeds and the Debye temperature. The hydrostatic bulk modulus is a single crystal's, in the limit of zero pressure. The minimum conductivity is Cahill's estimate of what vibrations alone would carry in the same solid fully disordered, at high temperature, and isn't the crystal's.", "An elastically stable crystal can still have unstable vibrations.", "The remaining notes are on the crystal's structure and ground state.", "r²SCAN puts Cu's and Ag's filled d levels too high, so such a compound's gap is typically 0.8 to 1.5 eV too narrow, and can close."], "caution": "Some of these results are doubtful; see the notes after them.", "values": {"bulk_modulus_GPa": 89.9, "shear_modulus_GPa": 34.2, "young_modulus_GPa": 91.0, "poisson_ratio": 0.33, "elastically_stable": true, "elastic_constants_GPa": {"C11": 115, "C12": 91.3, "C13": 41.3, "C22": 284, "C23": 89.0, "C33": 107, "C44": 51.5, "C55": 21.2, "C66": 24.4, "C15": -8.5, "C25": -8.9, "C35": 1.3, "C46": 8.0}, "density_g_per_cm3": 4.86, "hydrostatic_bulk_modulus_GPa": 74.4, "bulk_modulus_bounds_GPa": [74.4, 105], "shear_modulus_bounds_GPa": [30.0, 38.3], "universal_anisotropy_index": 1.8, "bulk_over_shear_modulus": 2.63, "young_moduli_along_x_y_z_GPa": [81.6, 176, 76.0], "linear_compressibilities_along_x_y_z_per_TPa": [6.95, -1.0, 7.47], "longitudinal_sound_speed_km_per_s": 5.28, "transverse_sound_speed_km_per_s": 2.65, "mean_sound_speed_km_per_s": 2.97, "debye_temperature_K": 387, "minimum_lattice_thermal_conductivity_W_per_m_K": 1.1}, "structure": {"cell": {"a": 15.271, "b": 3.542, "c": 9.449, "beta": 127.24}, "sites": [["Ag", "4i", 0.1172, 0, 0.7261], ["V", "4i", 0.1461, 0, 0.15], ["V", "4i", 0.3663, 0, 0.5776], ["O", "2a", 0, 0, 0], ["O", "4i", 0.1652, 0, 0.4092], ["O", "4i", 0.1782, 0, 0.0172], ["O", "4i", 0.3187, 0, 0.3584], ["O", "4i", 0.3465, 0, 0.7819], ["O", "4i", 0.5005, 0, 0.3119]], "relaxed_in": "r²SCAN", "starting_structure": "a measured one from the Crystallography Open Database"}, "ground_state": {"method": "r²SCAN", "program": "dft", "energy_above_hull_meV_per_atom": 4, "magnetic_order": "none"}, "notes_on_the_results": {"notes": ["The crystal is so anisotropic that its polycrystal's bulk modulus, and what follows from that, is only a rough guide."]}, "run_times": {"this_property": ["r²SCAN relaxation in a fixed cell for the elastic constants, 3 runs (17 atoms, 288 k-points, 7 steps): 72 to 95 s each on 4 vCPUs (AMD EPYC), summing to 4.1 min.", "r²SCAN relaxation in a fixed cell for the elastic constants, 2 runs (17 atoms, 288 k-points): 4 s (6 steps) and 4 s (5 steps) on one H100 GPU.", "r²SCAN relaxation in a fixed cell for the elastic constants, 4 runs (17 atoms, 288 k-points): from 34 s to 44 s (both of those: 6 steps) on 16 vCPUs, summing to 2.6 min.", "r²SCAN single point for the elastic constants (17 atoms, 288 k-points): 28 s on 4 vCPUs (Intel Xeon 6975P-C).", "Together these used 61 vCPU-minutes and 8 s of an H100."]}}